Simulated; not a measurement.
{"formula": "CeEuPt2Ge4", "space_group": "Amm2", "property": "electric field gradients and quadrupole couplings", "method": {"name": "r²SCAN", "program": "dft", "known_error": "These runs use the DFT code's usual PAW data, as the ground state did."}, "notes": ["The gradients are for atoms at rest. Vzz is the tensor's principal value of largest size. A coupling is the size of eQVzz/h, for the isotope's tabulated quadrupole moment Q (Stone, IAEA, INDC(NDS)-0833, 2021). A site's number counts its element's sites in the structure's order.", "Spin–orbit coupling is left out, which can move the gradients at and beside Ce, Eu and Pt. In our tests it moved some heavy elements' by next to nothing, and Bi's in Bi₂Se₃ by over half.", "We haven't compared a gradient at Eu with measurement, so the known error doesn't cover it.", "The gradients are those of the magnetic state, whose order, uneven filling of the orbitals or slight distortion can give a site a gradient or an asymmetry that the structure's symmetry forbids. Where it makes a site's atoms differ, the largest is given. An NQR line leaves out the hyperfine field of that order, which would split it.", "The remaining notes are on the crystal's structure and ground state.", "r²SCAN leaves the 4f electron of trivalent Ce at the Fermi level, which can make an insulator a metal. A partly filled 4f shell has several states in r²SCAN, and a calculation can end in one that is up to 0.1 eV per atom above the lowest. r²SCAN puts Eu's filled 4f levels too high, which narrows the gap of a compound of divalent Eu or closes it, and its volume can be 5% too small.", "r²SCAN can give a metal moments that are too large, or that the real one lacks, and can choose the wrong order."], "caution": "Some of these results are doubtful; see the notes after them.", "structure": {"cell": {"a": 4.398, "b": 4.39, "c": 17.228}, "sites": [["Ce", "2a", 0, 0, 0], ["Eu", "2b", 0.5, 0, 0.2171], ["Pt", "2a", 0, 0, 0.7896], ["Pt", "2b", 0.5, 0, 0.4316], ["Ge", "2a", 0, 0, 0.3602], ["Ge", "2a", 0, 0, 0.6468], ["Ge", "2b", 0.5, 0, 0.5736], ["Ge", "2b", 0.5, 0, 0.859]], "relaxed_in": "r²SCAN", "starting_structure": "a calculated one from the Open Quantum Materials Database"}, "values": {"sites": {"Ce": {"Vzz_1e21_V_per_m2": null}, "Eu": {"Vzz_1e21_V_per_m2": 4.73, "asymmetry": 0.39, "isotope": "151Eu", "quadrupole_coupling_size_MHz": 103, "highest_NQR_line_MHz": 30.1}, "Pt1": {"Vzz_1e21_V_per_m2": -8.5, "asymmetry": 0.42, "Vzz_axis": "along c (towards a neighbouring Ge)"}, "Pt2": {"Vzz_1e21_V_per_m2": -6.19, "asymmetry": 0.56, "Vzz_axis": "along c (towards a neighbouring Ge)"}, "Ge1": {"Vzz_1e21_V_per_m2": -7.37, "asymmetry": 0.01, "isotope": "73Ge", "quadrupole_coupling_size_MHz": 34.9, "highest_NQR_line_MHz": 5.82}, "Ge2": {"Vzz_1e21_V_per_m2": 9.61, "asymmetry": 0.34, "isotope": "73Ge", "quadrupole_coupling_size_MHz": 45.6, "highest_NQR_line_MHz": 7.52}, "Ge3": {"Vzz_1e21_V_per_m2": 9.42, "asymmetry": 0.27, "isotope": "73Ge", "quadrupole_coupling_size_MHz": 44.6, "highest_NQR_line_MHz": 7.4}, "Ge4": {"Vzz_1e21_V_per_m2": -7.6, "asymmetry": 0.32, "isotope": "73Ge", "quadrupole_coupling_size_MHz": 36.0, "highest_NQR_line_MHz": 5.95}}}, "ground_state": {"method": "r²SCAN", "program": "dft", "energy_above_hull_meV_per_atom": null, "magnetic_order": "antiferromagnetic", "kind_of_order_is_decided_in_this_method": false}, "notes_on_the_results": {"notes": ["In 10²¹ V/m², Vzz comes out as +3.71 (asymmetry 0.21) at Ce. That isn't given as a value, since the f shell may be partly filled, and this calculation can't be relied on for which of its orbitals are filled.", "By Löwdin's projections in the DFT code, Pt1's d orbitals hold 8.92 electrons, and dxy + dx²−y² − (dxz + dyz)/2 − dz² is −0.05, with z along the axis of Vzz; Pt2's d orbitals hold 8.91 electrons, and dxy + dx²−y² − (dxz + dyz)/2 − dz² is −0.07, with z along the axis of Vzz. These counts move charge from anions to cations, so they compare only between sites with like neighbours, and to about 0.03 electron. A positive imbalance makes Vzz more positive, but uneven p orbitals, which aren't counted, often outweigh it.", "The gradient at Pt1 and Pt2 is what is left of large parts that cancel.", "At Eu, Ge1, Ge2, Ge3 and Ge4, a coarser mesh of k-points may change the gradient by up to a quarter, or by 0.04 × 10²¹ V/m² where it is small.", "We haven't compared a gradient at Pt1 and Pt2 with measurement, so the known error doesn't cover it.", "The remaining notes are on the crystal's structure and ground state.", "The magnetic order is undecided, since the lowest states are too close to rank with confidence.", "A further run with spin–orbit coupling ended with markedly other moments than the ground state's, which may or may not be the coupling's doing.", "We don't give the energy above the hull, which is in doubt."]}, "run_times": {"this_property": ["r²SCAN single point with electric field gradients, with its SCF unconverged, 3 runs (16 atoms, 560 k-points, spin-polarised): 20 to 27 min each on 16 vCPUs (Intel Xeon), summing to 71 min.", "r²SCAN search for the lowest filling of the orbitals with electric field gradients (16 atoms, 560 k-points, spin-polarised): 21 min on 16 vCPUs (Intel Xeon).", "r²SCAN single point with electric field gradients on a coarser k-mesh as a check (16 atoms, 294 k-points, spin-polarised): 3.1 min on 16 vCPUs (Intel Xeon).", "r²SCAN single point, with its SCF unconverged (16 atoms, 294 k-points, spin-polarised): 13 min on 16 vCPUs (Intel Xeon).", "r²SCAN single point (16 atoms, 294 k-points, spin-polarised): 78 min on 16 vCPUs (Intel Xeon).", "Together these used 50 vCPU-hours."]}}